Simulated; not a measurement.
{"formula": "K2BaYF8", "space_group": "I-4m2", "property": "orbital make-up of the electronic states", "method": {"name": "r²SCAN, with Löwdin's projections of the states", "program": "our DFT code", "known_error": "In our tests on 61 crystals, our DFT code and VASP agreed within 0.05 eV on a centre and 1 point on a share nine times in ten, but another choice of orbitals often changes a share by 10 to 60% of itself, and typically moves a centre by 0.1 eV, or by 0.3 for an early metal's d and 0.7 for a metal's p."}, "notes": ["Our DFT code projects the states on free atoms' orbitals, made orthogonal by Löwdin's method, and our own script averages over energy, so counts and shares are approximate.", "A shell's centre is the mean energy of the middle 80% of its filled states, over all its element's atoms, and its marks are the means around their 10% and 90% points. Its count includes its share of the bonds, so a formally empty shell has one too.", "What a shell has below the lowest energy that is counted, as in the 2s bands of N, O and F, is left out, so its count can be short.", "Energies are from the Fermi level, and states are counted down to −12 eV, or −17 for K 3p and Ba 5p. A shell may have gaps between its marks, so its centre is a mean and needn't be a level. Weight in a distant band can pull a mark far out, and the centre too.", "Densities of states are of both spins, and are converged to about 5%, except beside narrow peaks and in dips. Those at the Fermi level are averaged over about 0.1 eV, so beside a steep edge they take in its tail.", "The empty d shell of K isn't projected on, though those of Ca, Sr and Ba are. So the other atoms' figures take in part of that weight, and can read up to about a fifth higher than they would beside one of those three.", "The rest of the states lies in shells that aren't named, such as most elements' outer s, or in no orbital, as between the atoms. Most metals' empty p shells aren't projected on, so their neighbours' counts and shares take in part of that weight.", "The empty d shell of Ba is projected on for the shares, and not for the counts.", "The d shells of Ba and Y are wide enough to take in part of the neighbours' states, so their weight in the filled states and at the Fermi level can be too high.", "These states are calculated without spin–orbit coupling, which would split Ba 5p.", "The remaining notes are on the crystal's structure and ground state.", "r²SCAN can give a metal moments that are too large, or that the real one lacks, and can choose the wrong order."], "caution": "The crystal's structure or ground state is in some doubt; see the notes after the results.", "values": {"filled_shells": {"K 3p": {"electrons_per_atom": 6.0, "centre_eV": -9.11, "lower_mark_eV": -9.3, "upper_mark_eV": -8.9}, "Ba 5p": {"electrons_per_atom": 5.9, "centre_eV": -8.28, "lower_mark_eV": -8.3, "upper_mark_eV": -6.8}, "Y 4d": {"electrons_per_atom": 0.9, "centre_eV": -1.88, "lower_mark_eV": -2.2, "upper_mark_eV": -1.5}, "F 2p": {"electrons_per_atom": 5.6, "centre_eV": -1.1, "lower_mark_eV": -2.0, "upper_mark_eV": -0.3}}, "states_at_the_fermi_level_per_eV_per_atom": 0.67, "mean_states_per_eV_per_atom_in_ranges_from_the_fermi_level": {"−1.5 to 0 eV": 1.75, "−0.3 to 0 eV": 1.18, "0 to 0.3 eV": 0.27, "0 to 1.5 eV": 0.055}, "shares_at_the_fermi_level_percent": {"F 2p": 98, "the rest": 1}, "states_at_the_fermi_level_per_eV_per_atom_of_its_element": {"Ba 5d": 0.022, "Y 4d": 0.003, "F 2p": 0.98}}, "structure": {"cell": {"a": 6.036, "c": 11.531}, "sites": [["K", "2a", 0, 0, 0], ["K", "2c", 0, 0.5, 0.25], ["Ba", "2b", 0, 0, 0.5], ["Y", "2d", 0, 0.5, 0.75], ["F", "16j", 0.2184, 0.2778, 0.6371]], "relaxed_in": "r²SCAN", "starting_structure": "a calculated one from the Alexandria database"}, "ground_state": {"method": "r²SCAN", "program": "our DFT code", "energy_above_hull_meV_per_atom": 76, "magnetic_order": "ferromagnetic", "kind_of_order_is_decided_in_this_method": false}, "notes_on_the_results": {"notes": ["Within 1.5 eV of the Fermi level the density of states, per eV and atom and averaged over about 0.1 eV, is highest (2.92) at −0.50 eV. It stays above half of that from −0.88 to −0.23 eV. Within 1.5 eV of the Fermi level it is lowest (0.000) at the upper end of that range.", "The remaining notes are on the crystal's structure and ground state.", "The magnetic order is undecided, since a rougher run with opposed spins, which are slight within the atomic spheres, ended near or below parallel spins and wasn't followed up.", "The ground state's Fermi level lies about 0.2 eV below a gap of about 7.3 eV, with 1 hole between them for every 12 atoms. The crystal's carriers and moments are those of holes in its anions' p bands. A functional without exact exchange spreads such holes too far, and so can a hybrid on the same symmetric structure. A real crystal would probably trap them, on single anions or in bonds between two, and not be a magnetic metal."]}, "run_times": {"this_property": ["Our DFT code, r²SCAN single point with density of states, 2 runs (12 atoms, 7×7×7 k-mesh, 12×12×12 k-mesh for the density of states, spin-polarised): 41 to 64 s each on 16 vCPUs.", "Of these, the runs added for the analysis of the shells (methods run: r²SCAN) used 17 vCPU-minutes.", "Of these, the runs added for the analysis of the Fermi level (methods run: r²SCAN) used 11 vCPU-minutes.", "A calculation may also rest on runs that weren't added for it."]}}